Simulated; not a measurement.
{"formula": "Rb2ScSi4O10F", "space_group": "P2_1/m", "property": "band gap", "method": {"name": "HSE06, without phonons or spin–orbit coupling, but for the values that name the coupling", "program": "dft"}, "notes": ["Coordinates of k are in the reciprocal axes of the conventional cell."], "structure": {"cell": {"a": 11.519, "b": 8.404, "c": 11.715, "beta": 111.16}, "sites": [["Rb", "2e", 0.0114, 0.25, 0.0296], ["Rb", "2e", 0.4439, 0.25, 0.0529], ["Rb", "2e", 0.5299, 0.25, 0.4662], ["Rb", "2e", 0.9201, 0.25, 0.4186], ["Sc", "4f", 0.2941, 0.5036, 0.2093], ["Si", "4f", 0.0196, 0.5666, 0.2527], ["Si", "4f", 0.2276, 0.0624, 0.4621], ["Si", "4f", 0.2451, 0.5631, 0.891], ["Si", "4f", 0.3898, 0.0604, 0.7284], ["O", "2e", 0.0293, 0.25, 0.758], ["O", "2e", 0.1923, 0.25, 0.4644], ["O", "2e", 0.4015, 0.25, 0.712], ["O", "2e", 0.719, 0.25, 0.1151], ["O", "4f", 0.0922, 0.5276, 0.399], ["O", "4f", 0.1039, 0.5299, 0.1752], ["O", "4f", 0.1045, 0.5457, 0.7887], ["O", "4f", 0.2552, 0.5047, 0.0222], ["O", "4f", 0.2786, 0.5038, 0.6035], ["O", "4f", 0.3212, 0.025, 0.3948], ["O", "4f", 0.3423, 0.0331, 0.843], ["O", "4f", 0.4831, 0.0286, 0.2504], ["F", "2e", 0.2747, 0.25, 0.1925], ["F", "2e", 0.6855, 0.25, 0.7726]], "relaxed_in": "r²SCAN", "starting_structure": "a measured one from the Crystallography Open Database"}, "values": {"band_gap_eV": 6.86, "gap_type": "indirect, but nearly direct", "valence_top_at": "zone-boundary point k = (0.5, 0, −0.5)", "conduction_bottom_at": "Γ", "least_direct_gap_eV": 6.89, "least_direct_gap_at": "Γ", "band_gap_with_spin_orbit_eV": 6.86}, "ground_state": {"method": "r²SCAN", "program": "dft", "energy_above_hull_meV_per_atom": 0, "band_gap_eV": 5.75, "magnetic_order": "none"}, "notes_on_the_results": {"notes": ["Spin–orbit coupling doesn't change the gap in r²SCAN on this structure, and so is taken not to change HSE06's."], "on_the_method": {"known_error": "In our tests on 19 crystals other than halides to which it gave over 6 eV, HSE06 missed the measured gap, mostly an edge of absorption, by 0.65 eV on average, and was usually too narrow."}}, "run_times": {"this_property": ["HSE06 single point with band energies (72 atoms, 9 k-points, bands at 7 k-points): 37 s on 32 vCPUs (AMD EPYC).", "r²SCAN+SOC single point with band energies (72 atoms, 12 k-points, with a search for the band edges over many further k-points): 54 s on 16 vCPUs (AMD EPYC).", "Together these used 34 vCPU-minutes.", "Of these, the runs added for a study of the band edges with spin–orbit coupling (methods run: r²SCAN+SOC) used 14 vCPU-minutes.", "A calculation may also rest on runs that weren't added for it."]}}